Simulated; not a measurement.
{"formula": "Rb3CeNb2O8", "space_group": "P-3m1", "property": "relaxed structure and formation energy", "method": {"name": "r²SCAN+U (U = 1 eV on Ce)", "program": "dft", "known_error": "On oxides and halides of Ce and uranium in our tests, it missed measured formation enthalpies by 0.04 eV per atom on average."}, "notes": ["A learned potential took the relaxation's first steps, and DFT finished it. No distortion of lower symmetry was looked for, except any that an order of spins or orbitals brings, so the crystal may be unstable against one.", "The hull is built from a list of measured and predicted phases of these elements, in the same method. Most of those were relaxed by a learned potential and then loosely by DFT, which in a few left the potential's cell as it was.", "The energies of the metals with a U, and of O₂, F₂ and Cl₂, each have a shift that is fitted to measured formation enthalpies.", "A label such as Rb1 counts that element's sites, in the structure's order.", "The formation energy is relative to bcc Rb, Ce's fitted energy, bcc Nb and O₂'s fitted energy.", "Our list of phases has no other structure of this formula, so none was compared.", "The electrons with a U may settle in several states, and this is the lowest that a search found in this cell. The moment on Ce is the spin alone, without the orbital moment, which opposes the spin and is usually larger.", "In our tests on UO₂, CeO₂ and CeF₃, the gap in r²SCAN+U was about 1 to 3 eV too narrow (against the measured gaps in Chen and Kaltsoyannis, J. Phys. Chem. C 126, 11426, 2022; Lukens et al., Chemical Science, 2023; and Itoh et al., Journal of Luminescence, 2009).", "r²SCAN+U can choose the wrong magnetic order, or give one to a crystal that really has none."], "caution": "Some of these results are doubtful; see the notes after them.", "values": {"formation_energy_eV_per_atom": -2.894, "energy_above_hull_meV_per_atom": 1, "band_gap_eV": 1.86, "gap_is_direct": true, "least_direct_gap_eV": 1.86, "density_g_per_cm3": 4.29, "volume_Å3_per_atom": 19.66, "magnetic_order": "ferromagnetic", "kind_of_order_is_decided_in_this_method": false, "net_moment_μB_per_formula_unit": 1.0, "dimensions_of_bonding": 3, "is_polar": false, "nearest_neighbours_Å": {"Nb–O": 1.79, "Ce–O": 2.39, "Rb–O": 2.64}, "neighbours": {"Rb1": "12 O (6 at 3.17 and 6 at 3.65 Å)", "Rb2": "10 O (1 at 2.64, 6 at 3.16 and 3 at 3.35 Å)", "Ce": "6 O at 2.39 Å [CeO₆ octahedron]", "Nb": "4 O (1 at 1.79 and 3 at 1.87 Å) [NbO₄ tetrahedron]", "O1": "1 Nb at 1.79 Å and 4 Rb (1 at 2.64 and 3 at 3.65 Å)", "O2": "1 Nb at 1.87 Å, 1 Ce at 2.39 Å and 4 Rb (2 at 3.16, 1 at 3.17 and 1 at 3.35 Å)"}, "shortest_distances_of_other_pairs_Å": {"Rb–Nb": 3.54, "Rb–Ce": 3.91}, "lowest_mixture_of_other_formulas": [{"formula": "Rb3NbO4", "space_group": "Pnma", "share_of_atoms": 0.381, "formation_energy_eV_per_atom": -2.433, "structure_is_from": "Alexandria"}, {"formula": "RbNbO3", "space_group": "P-1", "share_of_atoms": 0.357, "formation_energy_eV_per_atom": -2.817, "structure_is_from": "the Materials Project"}, {"formula": "Ce3NbO7", "space_group": "Cmcm", "share_of_atoms": 0.262, "formation_energy_eV_per_atom": -3.674, "structure_is_by_analogy": true}], "energy_above_that_mixture_meV_per_atom": 1}, "structure": {"cell": {"a": 6.314, "c": 7.971}, "sites": [["Rb", "1a", 0, 0, 0], ["Rb", "2d", "1/3", "2/3", 0.3226], ["Ce", "1b", 0, 0, 0.5], ["Nb", "2d", "1/3", "2/3", 0.7665], ["O", "2d", "1/3", "2/3", 0.9909], ["O", "6i", 0.1737, 0.8263, 0.681]], "relaxed_in": "r²SCAN+U (U = 1 eV on Ce)", "before_relaxation": {"source": "a calculated one, made by putting other elements into a structure from the Materials Project or the Crystallography Open Database and relaxing it with the learned potential PET-OMat", "space_group": "P-3m1", "cell": {"a": 6.388, "c": 8.176}, "sites": [["Rb", "1a", 0, 0, 0], ["Rb", "2d", "1/3", "2/3", 0.3103], ["Ce", "1b", 0, 0, 0.5], ["Nb", "2d", "1/3", "2/3", 0.7586], ["O", "2d", "1/3", "2/3", 0.9813], ["O", "6i", 0.1723, 0.8277, 0.6764]]}}, "notes_on_the_results": {"notes": ["The lowest orders that were compared lie within 1 meV per magnetic atom of each other, so in this method the crystal would order only below about 10 K, if at all, unless other pairs of spins couple more strongly.", "Through its 6 O, Ce shares corners with 6 Nb. Through its 4 O, Nb shares corners with 3 Ce. That count leaves out Rb.", "The magnetic order is undecided, since the lowest states are too close to rank with confidence.", "Occupations of the f shells' natural orbitals, out of 1 for each spin, with U = 1 eV on Ce: Ce, majority 1.00, 0.03 × 3, 0.01 × 3 and minority 0.03 × 2, 0.02, 0.01 × 3, 0.00.", "The band gap is direct, at Γ. Both edges of the gap belong to the majority spin. The valence bands are as high at K, to within 0.01 eV."]}, "run_times": {"relaxation_and_ground_state": ["r²SCAN+U single point, 9 runs: from 11 s (14 atoms, 36 k-points, light settings) to 73 s (14 atoms, 144 k-points, spin-polarised) on 4 vCPUs (Intel Xeon), summing to 4.6 min.", "r²SCAN+U single point, 3 runs (28 atoms, spin-polarised): from 11 s (18 k-points, light settings) to 47 s (72 k-points) on 16 vCPUs, summing to 74 s.", "r²SCAN+U search for the lowest filling of the orbitals, 2 runs (14 atoms, 18 k-points, spin-polarised, light settings): 13 to 15 s each on 4 vCPUs (Intel Xeon).", "r²SCAN+U relaxation (14 atoms, 36 k-points, spin-polarised, 7 steps): 44 s on 16 vCPUs (Intel Xeon).", "r²SCAN+U single point with band energies, 2 runs (14 atoms, 144 k-points, spin-polarised): 28 s (bands at 52 k-points) and 35 s (bands at 20 k-points) on 16 vCPUs (Intel Xeon).", "Together these used 68 vCPU-minutes."]}}